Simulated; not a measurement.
{"formula": "Y4Mg3Ru", "space_group": "P4/mmm", "property": "relaxed structure and formation energy", "method": {"name": "r²SCAN", "program": "dft", "known_error": "On alloys and other crystals with few anions or none in our tests, it missed measured formation enthalpies by 0.05 eV per atom and volumes by 1.5% on average. Its competing phases and elements may have used any of our builds. Put on one zero, their energies agreed within 0.13 meV per atom in nine of ten, but about one magnetic run in fifty ended in another state."}, "notes": ["A learned potential took the relaxation's first steps, and DFT finished it. No distortion of lower symmetry was looked for, except any that an order of spins or orbitals brings, so the crystal may be unstable against one.", "The hull is built from a list of measured and predicted phases of these elements, in the same method. Most of those were relaxed by a learned potential and then loosely by DFT, which in a few left the potential's cell as it was.", "In our tests the cohesive energies of 22 transition metals missed by 0.4 eV per atom on average, and a compound carries its elements' errors in proportion.", "The states at the Fermi level are averaged over about 0.1 eV.", "A label such as Y1 counts that element's sites, in the structure's order.", "The formation energy is relative to hcp Y (ferromagnetic in r²SCAN, unlike the real metal; the moments lower that metal by about 40 meV per Y atom), hcp Mg and hcp Ru.", "Our list of phases has no other structure of this formula, so none was compared."], "caution": "Some of these results are doubtful; see the notes after them.", "values": {"formation_energy_eV_per_atom": -0.181, "energy_above_hull_meV_per_atom": 21, "cohesive_energy_eV_per_atom": 3.67, "band_gap_eV": 0.0, "states_at_fermi_level_per_eV_per_atom": 0.72, "unenhanced_sommerfeld_coefficient_mJ_per_K2_per_mol_of_atoms": 1.7, "density_g_per_cm3": 4.28, "volume_Å3_per_atom": 25.67, "magnetic_order": "ferromagnetic", "kind_of_order_is_decided_in_this_method": false, "net_moment_μB_per_formula_unit": 0.3, "dimensions_of_bonding": 3, "is_polar": false, "nearest_neighbours_Å": {"Y–Ru": 2.97, "Y–Mg": 3.3}, "neighbours": {"Y1": "8 Mg at 3.30 Å and 4 Y at 3.54 Å [cuboctahedron]", "Y2": "4 Ru at 2.97 Å, 5 Y (1 at 3.21 and 4 at 3.54 Å) and 4 Mg at 3.40 Å", "Mg1": "8 Y at 3.30 Å and 4 Mg at 3.54 Å [cuboctahedron]", "Mg2": "8 Y (4 at 3.30 and 4 at 3.40 Å) and 4 Mg at 3.54 Å", "Ru": "8 Y at 2.97 Å [cube]"}, "shortest_distances_of_other_pairs_Å": {"Ru–Ru": 3.54, "Mg–Ru": 3.9}, "lowest_mixture_of_other_formulas": [{"formula": "YMg2", "space_group": "P6_3/mmc", "share_of_atoms": 0.562, "formation_energy_eV_per_atom": -0.108, "structure_is_from": "the Materials Project"}, {"formula": "Y5Ru2", "space_group": "C2/c", "share_of_atoms": 0.438, "formation_energy_eV_per_atom": -0.323, "structure_is_from": "the Materials Project"}], "energy_above_that_mixture_meV_per_atom": 21}, "structure": {"cell": {"a": 3.537, "c": 16.414}, "sites": [["Y", "2g", 0, 0, 0.1312], ["Y", "2g", 0, 0, 0.4021], ["Mg", "1c", 0.5, 0.5, 0], ["Mg", "2h", 0.5, 0.5, 0.2621], ["Ru", "1d", 0.5, 0.5, 0.5]], "relaxed_in": "r²SCAN", "before_relaxation": {"source": "a calculated one from the Alexandria database", "space_group": "P4/mmm", "cell": {"a": 3.546, "c": 16.305}, "sites": [["Y", "2g", 0, 0, 0.13], ["Y", "2g", 0, 0, 0.4006], ["Mg", "1c", 0.5, 0.5, 0], ["Mg", "2h", 0.5, 0.5, 0.2605], ["Ru", "1d", 0.5, 0.5, 0.5]]}}, "notes_on_the_results": {"notes": ["The magnetic order is undecided, since the lowest states are too close to rank with confidence. DFT often gives a metal weak moments that the real one lacks, so this one's may not be real."]}, "run_times": {"relaxation_and_ground_state": ["The learned potential PET-MAD, first guess at the structure, which DFT may not use (8 atoms): 12 s on 4 vCPUs (AMD EPYC).", "r²SCAN single point, 7 runs (8 atoms): from 9 s (256 k-points, light settings) to 59 s (256 k-points, spin-polarised, light settings) on 4 vCPUs (AMD EPYC), summing to 2.7 min.", "r²SCAN single point, 4 runs (16 atoms, 128 k-points, spin-polarised, light settings): 15 to 19 s each on 16 vCPUs (AMD EPYC), summing to 67 s.", "r²SCAN relaxation (8 atoms, 256 k-points, spin-polarised, 5 steps): 15 s on 16 vCPUs (AMD EPYC).", "r²SCAN single point with band energies (8 atoms, 400 k-points, bands at 130 k-points, spin-polarised): 17 s on 16 vCPUs (AMD EPYC).", "Together these used 38 vCPU-minutes."]}}